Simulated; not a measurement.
{"formula": "TlCu(CO3)(OH)", "space_group": "P6_3/m", "property": "lattice thermal conductivity", "of": {"temperature_K": 600}, "method": {"name": "the phonons' Boltzmann equation with three-phonon, four-phonon and isotope scattering but none by spins, and wave-like tunnelling between branches, on forces from r²SCAN+rVV10", "program": "The DFT code, phono3py 4.13 and FourPhonon 1.3, with our own scripts for the force constants", "known_error": "In our tests near 300 K, some in PBEsol, crystals that were too anharmonic for this method or had imaginary modes came out at 0.3 to 4 times the measured value."}, "notes": ["The crystal is taken as perfectly ordered, and any mixing of its elements on one kind of site, as in a solid solution, would usually lower the conductivity, and greatly if their masses differ widely.", "The forces are those of the ferromagnetic state that was calculated, at 0 K. Heat that the spins carry is left out, and so is their scattering of phonons. That scattering would lower the lattice's part, above all where the spins are disordered. In our test at 300 K, MnF₂, MnO and MnTe, and NiO and Fe₂O₃ with a U, came out at 0.7 to 1.4 times their measured conductivities, but Cr₂O₃ at 3.4 times.", "Wavevectors q are in the reciprocal axes of the conventional cell.", "The vibrations are calculated without spin–orbit coupling, which can shift them with such heavy atoms.", "The remaining notes are on the crystal's structure and ground state.", "r²SCAN binds monovalent Cu in oxides too weakly against divalent Cu and the metal, by about 0.1 eV for each Cu atom in our test against measurement. So it makes Cu₂O unstable against CuO and Cu, though the real one is stable.", "Without a U, the gap in r²SCAN+rVV10 of a compound with moments on an open d shell can be several times too narrow.", "r²SCAN+rVV10 can choose the wrong magnetic order, or give one to a crystal that really has none."], "caution": "Some of these results are doubtful; see the notes after them.", "values": {"conductivity_W_per_m_K": null}, "structure": {"cell": {"a": 10.808, "c": 6.025}, "sites": [["Tl", "6h", 0.1319, 0.2789, 0.25], ["Cu", "6g", 0.5, 0, 0], ["H", "6h", 0.1972, 0.5989, 0.25], ["C", "6h", 0.4296, 0.1948, 0.25], ["O", "6h", 0.1125, 0.5057, 0.25], ["O", "6h", 0.3892, 0.2866, 0.25], ["O", "12i", 0.147, 0.6986, 0.5631]], "relaxed_in": "r²SCAN+rVV10", "starting_structure": "a calculated one from the Materials Project"}, "ground_state": {"method": "r²SCAN+rVV10", "program": "dft", "energy_above_hull_meV_per_atom": 14, "magnetic_order": "ferromagnetic", "kind_of_order_is_decided_in_this_method": false}, "notes_on_the_results": {"notes": ["The conductivity isn't settled, since the calculation gives its phonons a mean width of 38.1% of their frequencies, counting none as over 100%, which is too wide for the method, whose limit is 8%. That width may be the method's error, since the crystal has stiff bonds, with phonons up to 3767 cm⁻¹, and where such bonds swing, as in a molecular ion, this method can overstate four-phonon scattering. Without four-phonon scattering, whose calculated rates are unsure once they are so high, the mean width would be 7.7%. The fitted force constants give no imaginary phonon.", "The solution itself came to 0.97 W/(m K), as a mean over directions. That and the figures below may be far off, and count as no values. In our tests, crystals that were too anharmonic mostly came out at 0.4 to 0.9 times their measured conductivities, but CuI at 4 times. The force constants were fitted to the forces in 30 randomly displaced supercells, with Born charges found by perturbation theory with PBEsol+U, on the crystal as relaxed in that, with a U of 7 eV on Cu.", "By direction, the solution came to 1.02 W/(m K) in the plane of a and b, and 0.87 along c.", "The heat capacity is 2.70 MJ/(m³ K). In displacements as large as classical thermal motion's, the cubic forces are 21% of the harmonic ones. The strongest bonds set that figure, which says little of a loosely held atom. Over all the modes, most of which carry little heat, the phonons' widths are on average 38.1% of their frequencies, and would be 7.7% without four-phonon scattering. Four-phonon collisions make 63% of the scattering of those that carry the heat.", "Half of the heat is carried by phonons below 31 cm⁻¹, and nine tenths below 271, in a spectrum that reaches 3767 and whose widest gap runs from 1499 to 3764. Half is carried by free paths of over 0.97 nm, in modes that hold 1.3% of the heat capacity. Half is carried by phonons that are faster than 1.2 km/s, and half by those that live longer than 1.3 ps. These medians follow whichever modes still carry the heat, so more scattering can raise them.", "By frequency, in steps of 50 cm⁻¹ from zero, the shares of the heat are 64, 11, 8, 3, 3, 2, 2, 1 and 4%, with 2% above 450. By branch, counted from the lowest at each wavevector, the first 6 carry 19, 20, 10, 3, 3 and 3%, and the other 138 together 41%.", "These are the 8 modes with the largest shares of the heat on this mesh of 63 wavevectors, each with its number of equivalent wavevectors, its frequency, speed and lifetime, and their joint share: branch 1 at q = (1/3, 0, 0), ×6, 18 cm⁻¹, 1.2 km/s, 4.0 ps, 9.3%; branch 2 at q = (1/3, 0, 1/7), ×12, 22 cm⁻¹, 1.1 km/s, 3.0 ps, 8.5%; branch 3 at q = (0, 0, 1/7), ×2, 25 cm⁻¹, 2.6 km/s, 3.8 ps, 7.5%; branch 2 at q = (1/3, 0, 0), ×6, 20 cm⁻¹, 1.3 km/s, 2.2 ps, 5.7%; branch 1 at q = (1/3, 0, 1/7), ×12, 20 cm⁻¹, 1.1 km/s, 1.4 ps, 3.8%; branch 2 at q = (0, 0, 1/7), ×2, 15 cm⁻¹, 1.8 km/s, 3.4 ps, 3.4%; branch 1 at q = (0, 0, 1/7), ×2, 15 cm⁻¹, 1.8 km/s, 3.4 ps, 3.4%; branch 6 at q = (1/3, 0, 1/7), ×12, 37 cm⁻¹, 0.96 km/s, 1.3 ps, 2.8%. The modes nearest Γ also stand for the longer waves that the mesh misses, so their shares, and those of the lowest frequencies, depend on the mesh. The four-phonon rates are sampled at random, so the lifetime and share of a mode that is scattered mostly that way can be far off.", "It would be 22% higher without four-phonon scattering, the same with one isotope of each element, and the same by relaxation times. Tunnelling between modes gives 91% of it, or 0.88 W/(m K), which is left out of the shares of the heat above. In grains of 100 nm, whose walls scatter every phonon, it is 0.97 W/(m K), or 100% as much. That includes 0.88 W/(m K) of tunnelling, which was calculated again with the walls' scattering added to the modes' widths. Of the heat in those grains, tunnelling aside, half is carried below 32 cm⁻¹ and nine tenths below 282, and the lowest three branches carry 48%. With tunnelling, the conductivity within such a grain is 1.01 W/(m K) along a, 1.01 along b and 0.87 along c. Tunnelling isn't calculated again for the mean values without four-phonon scattering and with one isotope of each element, but is held at 0.88 W/(m K).", "By the fitted force constants, the lowest optical mode at Γ is 36 cm⁻¹, moving the atoms mostly along c, with 98% of its kinetic energy on Tl; and the lowest mode of the waves that double the cell, at M, is 23 cm⁻¹, moving the atoms mostly perpendicular to c, with 67% of its kinetic energy on Tl, 16% on O and 14% on Cu. Under 40 cm⁻¹ the fit can be off by tens of cm⁻¹, and can hide a weak instability. A mode can be low because its atoms are heavy, so these shares needn't show which atom is held most loosely.", "At 600 K its phonons are strongly damped. Heat then also shifts their frequencies, which is left out, and can change the value by a third or more. The widths and the four-phonon share may be too high, and the conductivity too low, since the crystal has stiff bonds, with phonons up to 3767 cm⁻¹, and where such bonds swing, as in a molecular ion, this method can overstate four-phonon scattering. Hydrogen's zero-point motion is large, and its effect on the force constants is left out. In our test, r²SCAN gave LiH 1.5 times its measured conductivity, and NaH 3 times a pressed pellet's.", "A separate calculation of its harmonic spectrum, by frozen waves, found no imaginary mode at its own wavevectors.", "The remaining notes are on the crystal's structure and ground state.", "The magnetic order is undecided, since the lowest states are too close to rank with confidence."]}, "run_times": {"this_property": ["Drawing of randomly displaced supercells: 3 s on 4 vCPUs (AMD EPYC).", "r²SCAN+rVV10 single point, 34 runs (spin-polarised): from 34 s (144 atoms, 4 k-points) to 7.3 min (240 atoms, 12 k-points) on 16 vCPUs, summing to 52 min.", "PBEsol+U single point, 2 runs (48 atoms, 36 k-points, spin-polarised): 16 s each on 16 vCPUs (AMD EPYC).", "PBEsol+U search for the lowest filling of the orbitals (48 atoms, 12 k-points, spin-polarised, light settings): 3.5 min on 4 vCPUs (AMD EPYC).", "PBEsol+U relaxation, 2 runs (48 atoms, spin-polarised): 29 s (96 k-points, 2 steps) and 49 s (36 k-points, 9 steps) on 16 vCPUs (AMD EPYC).", "PBEsol+U single point with band energies, 2 runs (48 atoms, 96 k-points, spin-polarised): 43 s (bands at 36 k-points) and 48 s (bands at 44 k-points) on 16 vCPUs (AMD EPYC).", "PBEsol+U DFPT permittivity and Born charges with their ground state (48 atoms, 45 k-points, further k-points of its own for the field's response, spin-polarised): 1.9 min on 16 vCPUs (AMD EPYC).", "phono3py and FourPhonon, phonon Boltzmann transport with three-phonon scattering and randomly sampled four-phonon processes, after a fit of force constants to given forces (48 atoms, 63 three-phonon q-points): 6.2 min on 16 vCPUs (AMD EPYC).", "Together these used 17 vCPU-hours."]}}